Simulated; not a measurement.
{"formula": "Cs3Na2PuCl9", "space_group": "P-3m1", "property": "band gap", "method": {"name": "HSE06, without phonons or spin–orbit coupling", "program": "dft", "known_error": "We have no test on such magnets, and in our tests on four magnetic dioxides of actinides HSE06 missed the measured gap by 0.3 eV on average."}, "notes": ["HSE06 with spin–orbit coupling isn't set up here for magnets.", "Spin–orbit coupling, which is left out, splits a partly filled f shell, and may change this gap markedly.", "The remaining notes are on the crystal's structure and ground state.", "A partly filled 5f shell has several states in r²SCAN, and a calculation can end in one that is up to 0.1 eV per atom above the lowest, with another gap and another ranking of the magnetic orders.", "r²SCAN puts the filled 5f levels of plutonium too high and the empty ones too low, so the real gap may be much wider than r²SCAN's, as it was by 1.5 to 2 eV in our tests of three dioxides.", "The ground state's two gaps alone don't show whether spin–orbit coupling has inverted the bands.", "r²SCAN+rVV10 can choose the wrong magnetic order, or give one to a crystal that really has none."], "caution": "The crystal's structure or ground state is in some doubt; see the notes after the results.", "values": {"band_gap_eV": 1.5, "gap_type": "direct", "valence_top_at": "A", "conduction_bottom_at": "A", "least_direct_gap_eV": 1.5, "band_gap_with_spin_orbit_eV": null}, "structure": {"cell": {"a": 7.521, "c": 9.43}, "sites": [["Cs", "1a", 0, 0, 0], ["Cs", "2d", "1/3", "2/3", 0.2828], ["Na", "2d", "1/3", "2/3", 0.8486], ["Pu", "1b", 0, 0, 0.5], ["Cl", "3e", 0.5, 0, 0], ["Cl", "6i", 0.1618, 0.8382, 0.6604]], "relaxed_in": "r²SCAN+rVV10", "starting_structure": "a calculated one from the Alexandria database"}, "ground_state": {"method": "r²SCAN+rVV10", "program": "dft", "energy_above_hull_meV_per_atom": 35, "band_gap_eV": 0.43, "band_gap_with_spin_orbit_eV": 0.6, "magnetic_order": "ferromagnetic", "kind_of_order_is_decided_in_this_method": false}, "notes_on_the_results": {"notes": ["Both edges belong to the majority spin.", "The valence bands are as high at Γ, to within 0.01 eV.", "The remaining notes are on the crystal's structure and ground state.", "The ground state's moments on plutonium are the spins alone, without the orbital moments that spin–orbit coupling brings. The real moments on plutonium, and their order, may be quite different, or they may vanish.", "The magnetic order is undecided, since the lowest states are too close to rank with confidence. The spins lie 7.5 Å or more apart and hardly couple, so they would be paramagnetic at all but the lowest temperatures."]}, "run_times": {"this_property": ["HSE06 single point with band energies, 2 runs (15 atoms, 18 k-points, bands at 2 k-points, spin-polarised): 4.3 to 14 min each on 16 vCPUs.", "PBEsol+U single point, 2 runs (15 atoms, 9 k-points, spin-polarised): 17 to 20 s each on 4 vCPUs (Intel Xeon).", "PBEsol+U search for the lowest filling of the orbitals (15 atoms, 9 k-points, spin-polarised, light settings): 3.5 min on 4 vCPUs (Intel Xeon).", "Together these used 5.1 vCPU-hours."]}}